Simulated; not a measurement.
{"formula": "ZrMn6Al6", "space_group": "Imm2", "property": "plasma frequency and Fermi velocity", "method": {"name": "r²SCAN", "program": "The DFT code and BoltzTraP2 26.3.1", "known_error": "In our tests on 28 metals, its plasma frequencies missed the measured ones by 13% in the median and were mostly too high, most of all in the magnets Fe and FeSn, at 1.7 and 2.6 times the measured."}, "notes": ["BoltzTraP2 interpolated the bands from 4477 irreducible k-points. The sums over the Fermi surface are at 300 K, without spin–orbit coupling. The plasma frequency is Drude's, unscreened. All electrons are taken to have one mean free path λ, which isn't calculated. Correlations that make electrons heavier are left out.", "These are the figures of the magnetic order that is given, and can change much with that order.", "The remaining notes are on the crystal's structure and ground state.", "r²SCAN can give a metal moments that are too large, or that the real one lacks, and can choose the wrong order.", "r²SCAN's large moments on Mn made several metals' volumes over 5% too large in our tests."], "structure": {"cell": {"a": 8.643, "b": 8.857, "c": 5.069}, "sites": [["Zr", "2a", 0, 0, 0], ["Mn", "4c", 0.2371, 0, 0.4984], ["Mn", "8e", 0.2487, 0.2541, 0.7658], ["Al", "4c", 0.3412, 0, 0.9822], ["Al", "4d", 0, 0.1834, 0.5147], ["Al", "4d", 0, 0.348, 0.0299]], "relaxed_in": "r²SCAN", "starting_structure": "a calculated one from the Materials Project"}, "values": {"plasma_frequency_eV": 1.71, "rms_fermi_velocity_1e5_m_per_s": 2.16, "resistivity_times_mean_free_path_1e-16_ohm_m2": 39.3, "lowest_plasma_frequency_eV": 1.47, "highest_plasma_frequency_eV": 1.97, "resistivity_times_mean_free_path_along_best_axis_1e-16_ohm_m2": 31.3, "resistivity_times_mean_free_path_along_worst_axis_1e-16_ohm_m2": 51.0}, "ground_state": {"method": "r²SCAN", "program": "dft", "energy_above_hull_meV_per_atom": 56, "magnetic_order": "antiferromagnetic"}, "notes_on_the_results": {"notes": ["The plasma frequency is 1.97 eV along a, 1.66 along b and 1.47 along c, with a root mean square of 1.71. On their own k-mesh, these sums have 0.36 states per eV and atom at the Fermi level.", "The resistivity times λ is 31.3 × 10⁻¹⁶ Ω m² along a, 40.5 along b and 51.0 along c, with a harmonic mean of 39.3.", "The remaining notes are on the crystal's structure and ground state.", "The crystal's relaxation began in space group Immm with 13 atoms in the primitive cell, and didn't keep that symmetry."]}, "run_times": {"this_property": ["r²SCAN single point with band energies, 27 runs (26 atoms, 224 k-points, spin-polarised): from 65 s (bands at 48 k-points) to 4.3 min (bands at 320 k-points) on 16 vCPUs (AMD EPYC), summing to 74 min.", "BoltzTraP2, band interpolation and Boltzmann transport, 5 runs (26 atoms): from 4 s (18 bands, 250 irreducible k-points) to 17 s (20 bands, 1,664 irreducible k-points) on 4 vCPUs (AMD EPYC), summing to 38 s.", "BoltzTraP2, band interpolation and Boltzmann transport (26 atoms, 20 bands, 4,477 irreducible k-points): 70 s on 32 vCPUs (AMD EPYC).", "Together these used 20 vCPU-hours."]}}